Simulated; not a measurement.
{"material": "P-3m1 Ta₂C(0001) on P6₃/mmc Zn(0001)", "family": "joints between two conductors", "design": {"substrate": "Zn", "film": "Ta2C", "fit": 1}, "method": "One abrupt interface between two stoichiometric slabs in vacuum, at 0 K, with the film strained to the substrate. Indices are on the axes of each space group's standard setting. Each crystal was relaxed beforehand in r²SCAN+rVV10 in VASP. The learned potential PET-MAD ranked its faces and endings, and with D3 chose the arrangement, and but for magnetic metals and some other magnets set the film's thinning and inner displacements and each slab's far face, which DFT holds as they are. r²SCAN+rVV10 in our DFT code (PAW, 480 eV, dipole correction) relaxed up to 6 Å on each side of the interface, and the same atoms of each slab alone, for up to three pairs of endings. The values are those of the pair with the highest work of separation less the cost of its two cuts, which is the potential's less what the bare slabs gain in DFT.", "check_against_measurements": {"summary": "The works were compared with published values for 30 pairs. The 6 pairs of solid elements, whose values rest on estimated surface energies, were 0.27 J/m² off (root mean square), but the 24 of a metal on a carbide, nitride or boride, mostly measured as liquid drops and then raised by 28% (the median by which the solid metals' calculated surface energies exceed their liquids' measured surface tensions), were 1.3 J/m² too high on average, and their differences hardly beat predicting none (1.15 against 1.26 J/m²). The work functions of 41 faces, nearly all of elements, were 0.31 eV off, and 0.11 eV too low on average. Works between other compounds, and the distance, are unchecked. About a fifth of the library was added after this comparison: most of its magnets, ordered alloys and semimetals, every crystal of over 24 atoms, and those with Pr, Nd or a noble gas.", "properties": {"work of separation": {"bar": "missed, with an error in a change of 1.18 J/m², against a bar of 0.45 and 1.44 for predicting no change", "least_change_taken_as_resolved": "1.45 J/m²"}, "contact potential": {"bar": "missed, with an error in a change of 0.41 eV, against a bar of 0.30 and 0.82 for predicting no change", "least_change_taken_as_resolved": "0.45 eV"}}}, "warnings": ["Nothing tests how far the two crystals would react in time, or whether this interface could be grown. Other faces, endings or oxygen contents can give very different values."], "substrate": {"formula": "Zn", "space_group": "P6_3/mmc", "lattice_lengths_A": [2.628, 2.628, 4.727], "face": "(0001)", "cells_in_the_ending": 1, "outer_planes_before_relaxing": "Zn, Zn at 2.4 Å", "bare_work_function_eV": 4.21}, "film": {"formula": "Ta2C", "space_group": "P-3m1", "lattice_lengths_A": [3.103, 3.103, 4.935], "face": "(0001)", "cells_in_the_ending": 1, "outer_planes_before_relaxing": "Ta, C at 1.3 Å, Ta at 2.5 Å", "on_the_relaxed_bare_face": "each element's outermost atom lies at a depth of 0.0 Å for Ta and 1.2 Å for C", "note": "The lattice lengths are the unstrained crystal's, and the bare levels the strained film's.", "bare_work_function_eV": 5.07}, "fit": "3 cells of Ta₂C(0001) on 4 of Zn(0001), with [01-10] along [11-20], in 23.9 Å² and 47 atoms; the film is strained by −2.2% and −2.2% in the plane and +1.6% along its normal", "values": {"work_of_separation_J_per_m2": 3.37, "shortest_distance_across_A": 2.63, "contact_potential_eV": 0.85}, "standard_errors": {}, "definitions": {"work_of_separation_J_per_m2": "The energy to part the interface into two relaxed slabs, with the film still strained.", "shortest_distance_across_A": "The shortest distance between an atom of the substrate and one of the film.", "contact_potential_eV": "The film's work function less the substrate's, on the bare faces that join."}, "search": ["the learned potential PET-MAD, with D3's dispersion, relaxed 32 placings, and has a work of separation of 3.87 J/m² for this one", "Zn ends, before relaxing and in one cell of its face, in Zn, Zn at 2.4 Å", "Ta₂C ends, before relaxing and in one cell of its face, in Ta, C at 1.3 Å, Ta at 2.5 Å"], "other_endings": [], "bonding": "shortest distance across 2.63 Å (Ta–Zn, the film's atom first); contacts within 1.17 times their covalent radii and 0.7 Å of both atoms' shortest: Ta–Zn 50.2 per nm² at 2.63–3.24 Å", "structure": {"cell_A": [[5.256, 0.0, 0.0], [-2.628, 4.551, 0.0], [0.0, 0.0, 38.4]], "symbols": "Zn Zn Zn Zn Zn Zn Zn Zn Zn Zn Zn Zn Zn Zn Zn Zn Zn Zn Zn Zn Ta C Ta Ta C Ta Ta C Ta Ta C Ta Ta C Ta Ta C Ta Ta C Ta Ta C Ta Ta C Ta", "substrate_atoms": 20, "positions_from_the_learned_potential_A": [[1.31, 0.76, 7.18], [-0.0, 1.52, 9.56], [1.31, 0.76, 11.86], [-0.02, 1.53, 14.1], [1.12, 0.74, 16.27], [-0.01, 3.03, 7.18], [-1.32, 3.79, 9.56], [0.0, 3.03, 11.86], [-1.31, 3.79, 14.06], [0.1, 3.19, 16.27], [3.93, 0.76, 7.18], [2.62, 1.52, 9.56], [3.94, 0.76, 11.86], [2.62, 1.48, 14.1], [3.94, 0.74, 16.45], [2.62, 3.03, 7.18], [1.31, 3.79, 9.56], [2.63, 3.03, 11.86], [1.35, 3.79, 14.1], [2.74, 2.86, 16.27], [3.95, 0.75, 31.22], [0.44, 0.75, 29.92], [2.19, 3.78, 28.63], [3.94, 0.75, 26.2], [0.44, 0.75, 24.92], [2.19, 3.78, 23.64], [3.94, 0.75, 21.21], [0.45, 0.75, 19.92], [2.17, 3.81, 18.65], [1.32, 2.27, 31.22], [3.07, 2.27, 29.92], [2.19, 0.75, 28.63], [1.32, 2.27, 26.2], [3.07, 2.27, 24.92], [2.19, 0.75, 23.64], [1.32, 2.26, 21.2], [3.07, 2.27, 19.92], [2.23, 0.75, 18.65], [-1.31, 3.79, 31.22], [0.44, 3.79, 29.92], [-0.43, 2.27, 28.63], [-1.31, 3.78, 26.2], [0.44, 3.78, 24.92], [-0.44, 2.27, 23.64], [-1.31, 3.78, 21.2], [0.44, 3.77, 19.92], [-0.45, 2.23, 18.65]], "relaxed_positions_A": [[1.31, 0.76, 7.18], [-0.0, 1.52, 9.56], [1.31, 0.76, 11.86], [-0.01, 1.53, 14.16], [1.13, 0.74, 16.39], [-0.01, 3.03, 7.18], [-1.32, 3.79, 9.56], [0.0, 3.03, 11.86], [-1.31, 3.79, 14.12], [0.09, 3.19, 16.4], [3.93, 0.76, 7.18], [2.62, 1.52, 9.56], [3.94, 0.76, 11.86], [2.63, 1.5, 14.15], [3.95, 0.76, 16.54], [2.62, 3.03, 7.18], [1.31, 3.79, 9.56], [2.63, 3.03, 11.86], [1.33, 3.8, 14.16], [2.72, 2.87, 16.39], [3.94, 0.75, 31.35], [0.44, 0.75, 30.06], [2.19, 3.78, 28.77], [3.94, 0.74, 26.34], [0.44, 0.74, 25.06], [2.19, 3.78, 23.77], [3.94, 0.74, 21.32], [0.44, 0.74, 20.05], [2.17, 3.8, 18.78], [1.31, 2.26, 31.35], [3.07, 2.26, 30.06], [2.19, 0.74, 28.77], [1.31, 2.26, 26.34], [3.06, 2.26, 25.06], [2.19, 0.74, 23.77], [1.31, 2.26, 21.31], [3.06, 2.26, 20.05], [2.21, 0.75, 18.78], [-1.31, 3.78, 31.35], [0.44, 3.78, 30.06], [-0.44, 2.26, 28.77], [-1.31, 3.78, 26.34], [0.44, 3.78, 25.06], [-0.44, 2.26, 23.77], [-1.32, 3.78, 21.31], [0.43, 3.77, 20.05], [-0.45, 2.24, 18.79]], "largest_force_eV_per_A": 0.031}, "run_times": ["structure search with the learned potential PET-MAD and D3 (47 atoms): 66 s on 16 vCPUs (AMD EPYC).", "r²SCAN+rVV10 relaxation of a slab in our DFT code, 3 runs (20 to 47 atoms): 25 to 113 s each on 16 vCPUs (AMD EPYC).", "r²SCAN+rVV10 single point of a slab in our DFT code, 3 runs (20 to 47 atoms): 17 to 106 s each on 16 vCPUs (AMD EPYC, Intel Xeon)."]}